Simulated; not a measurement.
{"formula": "CoPO4", "space_group": "C222_1", "property": "band gap", "method": {"name": "HSE06, without phonons or spin–orbit coupling", "program": "dft", "known_error": "In our tests on 44 magnetic insulators of 3d metals, HSE06 missed the measured gap, mostly an edge of absorption, by 0.7 eV on average, and was usually too wide."}, "notes": ["HSE06's band edges were sought on its k-mesh, at points where the ground state's bands lie at or near their edges, and where its own levels pointed to a narrower gap. So a place that symmetry doesn't fix is usually taken from those bands, and is only rough.", "Excitations within a partly filled d shell can absorb light far below this gap.", "Coordinates of k are in the reciprocal axes of the conventional cell.", "The remaining notes are on the crystal's structure and ground state.", "r²SCAN+U can choose the wrong magnetic order, or give one to a crystal that really has none."], "caution": "The crystal's structure or ground state is in some doubt; see the notes after the results.", "values": {"band_gap_eV": 2.97, "gap_type": "direct", "valence_top_at": "near k = (0, 0.83, 0.38)", "conduction_bottom_at": "near k = (0, 0.83, 0.38)", "least_direct_gap_eV": 2.97, "sizes_of_the_largest_moments_within_atomic_spheres_μB": {"Co": 2.98, "O": 0.13}}, "measured": ["Measured on CoPO4 (Pnma): ordered moment 3.1 μB (for Co, neutron powder diffraction)."], "structure": {"cell": {"a": 7.188, "b": 7.348, "c": 6.531}, "sites": [["Co", "4a", 0.1803, 0, 0], ["P", "4b", 0, 0.3132, 0.25], ["O", "8c", 0.0268, 0.1952, 0.0575], ["O", "8c", 0.1717, 0.4343, 0.2813]], "relaxed_in": "r²SCAN+U (U = 2.3 eV on Co)", "starting_structure": "a calculated one from the Open Quantum Materials Database"}, "ground_state": {"method": "r²SCAN+U", "program": "dft", "energy_above_hull_meV_per_atom": 67, "band_gap_eV": 1.53, "magnetic_order": "antiferromagnetic"}, "notes_on_the_results": {"notes": ["The conduction bands are as low at the zone-boundary point k = (0, 1, 0.5), to within 0.01 eV.", "The remaining notes are on the crystal's structure and ground state.", "Another structure of this formula, one from the Materials Project in space group Cmcm, lies 52 meV per atom below the crystal.", "Another structure of this formula, one from the Materials Project in space group Pnma, lies 45 meV per atom below the crystal."]}, "run_times": {"this_property": ["HSE06 single point with band energies (12 atoms, 48 k-points, bands at 4 k-points, spin-polarised): 45 s on 16 vCPUs (Intel Xeon)."]}}